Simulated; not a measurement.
{"formula": "Te4O9", "space_group": "R-3", "property": "point defect", "of": {"defect": "F on O's site", "site": ["O", "18f", 0.0187, 0.1736, 0.2593]}, "method": {"name": "DD-RSH-CAM supercell at one k-point, with the atoms held where r²SCAN+rVV10 left them after a search in PBEsol, and corrected for its size", "program": "VASP 6.6.1, with our DFT code for the band gap and the permittivities, and pydefect 0.10.1 for the correction", "known_error": "Seventeen donors' levels were 0.19 eV from measured ones on average, but the six deeper than 0.1 eV were 0.4 off and the worst 1.7."}, "notes": ["Only the nearest neighbours are listed, so longer bonds may be left out.", "In our tests on nine oxides of Zn, Cd or main-group metals, DD-RSH-CAM's gap was always wider than the measured one, by 0.7 eV on average. So this gap may be too wide, and levels may lie nearer one edge or both than is given.", "The remaining notes are on the crystal's structure and ground state.", "The gap in r²SCAN+rVV10 is typically 20 to 30% too narrow, by our tests."], "caution": "Some of these results are doubtful; see the notes after them.", "structure": {"cell": {"a": 9.327, "c": 14.463}, "sites": [["Te", "6c", 0, 0, 0.1817], ["Te", "18f", 0.0214, 0.2847, 0.5808], ["O", "18f", 0.0187, 0.1736, 0.2593], ["O", "18f", 0.0303, 0.7713, 0.5461], ["O", "18f", 0.0328, 0.1795, 0.9004]], "relaxed_in": "r²SCAN+rVV10", "starting_structure": "a measured one from the Crystallography Open Database"}, "values": {"host_band_gap_eV": 4.45, "stable_charges": null, "transition_levels": [{"charges": "+1/-1", "above_valence_band_eV": null, "below_conduction_band_eV": null}]}, "ground_state": {"method": "r²SCAN+rVV10", "program": "our DFT code", "energy_above_hull_meV_per_atom": 0, "magnetic_order": "none"}, "notes_on_the_results": {"notes": ["Charges from +1 to −1 were calculated, in a supercell of 104 atoms whose images lie 11.8 Å apart. There, at one mean-value k-point, away from Γ, VASP relaxed eleven defect structures with PBEsol, and then, with r²SCAN+rVV10, the best at each charge that the defect held. A relaxation stops, often at its first step in the second functional, once it is predicted to gain under 4 meV more in the first or 8 meV in the second, and that gain is counted. One that runs out of steps may have up to 50 meV left. The size correction (after Kumagai and Oba) uses a static permittivity of 7 to 22 by axis. Of three sites it is on the one that is lowest at a charge of +1, by 0.20 and 0.28 eV in PBEsol. Its other charges were started only there, and on another site its levels may differ.", "VASP then ran DD-RSH-CAM on two of the defect's structures and on the perfect cell, with the atoms held. Those are the states that were stable in r²SCAN or might become so, and the hybrid hasn't tested any other charge. The valence-band top is the perfect cell's highest level, moved by r²SCAN's step from its k-point to the true top, and the gap of 4.4 eV is DD-RSH-CAM's by our DFT code. These values leave out spin–orbit coupling, which hardly changes the ground state's gap. DD-RSH-CAM's share of exact exchange falls from 100% at short range to 22% at long range, which is the inverse of the crystal's electronic permittivity, and is half way between at 0.4 Å.", "As the Fermi level rises through the gap, the defect's charge seems to go from +1 to −1. (+1/−1) isn't settled: at a charge of 0, the search for a trapped electron found only one that has at most a quarter of its orbital on any one atom, and whose depth this method can't give. Such a carrier can still be a small polaron that one atom shares with its neighbours. By r²SCAN or r²SCAN+rVV10, with the self-interaction taken out, most that we examined had over two thirds of their orbital on seven atoms. Whatever that state's energy, the charges +1 and −1 cross 3.28 eV above the valence-band top and 1.17 eV below the conduction-band bottom, so the donor level is at least that deep. The charge of −1 may not be stable at all, since the state at a charge of 0 may lie lower.", "Counting from the valence-band top, the study from r²SCAN+rVV10's energies, in HSE06's gap of 3.6 eV, has (+1/−1) unsettled at 2.58 eV.", "At a charge of +1, it has 2 Te at 1.99 to 2.35 Å, where O had 2 Te at 1.90 to 2.03 Å. At a charge of −1, it has 2 Te at 2.04 to 2.48 Å, where O had 2 Te at 1.90 to 2.03 Å, and lies 0.5 Å off the site.", "At a charge of −1, DD-RSH-CAM leaves a force of 0.9 eV/Å, net of any in the perfect cell, on an atom, so that state might gain up to some tenths of an eV by relaxing."]}, "run_times": {"this_property": ["Our DFT code, r²SCAN DFPT permittivity and Born charges with their ground state (26 atoms, 50 k-points, 72-point k-mesh for the field's response in a reduced basis): 4.8 min on 16 vCPUs (AMD EPYC).", "Our DFT code, RPA@r²SCAN dielectric matrix at one q-point with its ground state (26 atoms, 4 k-points, 1,515 empty bands, 150 eV screening cutoff): 52 s on 16 vCPUs (AMD EPYC).", "Our DFT code, DD-RSH-CAM single point (26 atoms, 32 k-points): 78 s on 16 vCPUs (AMD EPYC).", "Our DFT code, DD-RSH-CAM's screened stand-in single point with band energies (26 atoms, 32 k-points, bands at 1 k-point): 82 s on 16 vCPUs (AMD EPYC).", "Our DFT code, r²SCAN single point (26 atoms, 32 k-points): 16 s on 4 vCPUs (Intel Xeon).", "Our DFT code, r²SCAN single point (26 atoms, 5×5×5 k-mesh): 8 s on 16 vCPUs (Intel Xeon).", "Our DFT code, r²SCAN single point with band energies, 3 runs (26 atoms, 32 k-points): from 12 s (bands at 15 k-points) to 16 s (bands at 48 k-points) on 16 vCPUs (AMD EPYC), summing to 43 s.", "Our DFT code, r²SCAN single point with band energies (26 atoms, 50 k-points, bands at 4 k-points): 10 s on 4 vCPUs (AMD EPYC).", "Our DFT code, HSE06 single point with band energies (26 atoms, 32 k-points, bands at 1 k-point): 55 s on 16 vCPUs (AMD EPYC).", "Our DFT code, r²SCAN DFPT Γ-point phonons, permittivity and Born charges with their ground state (26 atoms, 50 k-points, 72-point k-mesh for the field's response in a reduced basis): 12 min on 16 vCPUs (AMD EPYC).", "pydefect, finite-size charge corrections, 20 runs: 2 to 3 s each on 4 vCPUs (Intel Xeon), summing to 47 s.", "Its runs, timed or not, include those on the perfect crystal, and the semilocal search for the defect's structures."]}}